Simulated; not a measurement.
{"formula": "ZrS2", "space_group": "P-3m1", "property": "point defect", "of": {"defect": "Zr vacancy"}, "method": {"name": "HSE06 supercell at one k-point, with the atoms held where r²SCAN+rVV10 left them after a search in PBEsol, and corrected for its size", "program": "VASP 6.6.1, with our DFT code for the band gap and the permittivities, and pydefect 0.10.1 for the correction"}, "notes": ["Charges from +4 to −4 were calculated, in a supercell of 54 atoms whose images lie 11.0 Å apart. There, at one mean-value k-point, away from Γ, VASP relaxed 49 defect structures with PBEsol, and then, with r²SCAN+rVV10, the best at each charge that the defect held. A relaxation stops, often at its first step in the second functional, once it is predicted to gain under 4 meV more in the first or 8 meV in the second, and that gain is counted. One that runs out of steps may have up to 50 meV left. The size correction (after Kumagai and Oba) uses a static permittivity of 6 to 43 by axis.", "Only the nearest neighbours are listed, so longer bonds may be left out.", "The remaining notes are on the crystal's structure and ground state.", "A crystal with this formula and space group has been made, but this one began from another, predicted structure, and needn't have the same arrangement of atoms.", "The gap in r²SCAN+rVV10 is typically 20 to 30% too narrow, by our tests."], "values": {"host_band_gap_eV": 1.68, "stable_charges": [2, 0, -2], "further_charges_may_be_stable": true, "transition_levels": [{"charges": "+2/0", "above_valence_band_eV": null, "below_conduction_band_eV": null}, {"charges": "0/-2", "above_valence_band_eV": 1.2, "below_conduction_band_eV": 0.47}]}, "structure": {"cell": {"a": 3.674, "c": 5.862}, "sites": [["Zr", "1a", 0, 0, 0], ["S", "2d", "1/3", "2/3", 0.2461]], "relaxed_in": "r²SCAN+rVV10", "starting_structure": "a guess, made by putting other elements into another crystal's structure, and relaxing or resizing it with learned potentials"}, "ground_state": {"method": "r²SCAN+rVV10", "program": "our DFT code", "energy_above_hull_meV_per_atom": 0, "magnetic_order": "none"}, "notes_on_the_results": {"notes": ["VASP then ran HSE06 on seven of the defect's structures and on the perfect cell, with the atoms held. Those are the states that were stable in r²SCAN or might become so, and the hybrid hasn't tested any other charge. The valence-band top is the perfect cell's highest level, moved by r²SCAN's step from its k-point to the true top, and the gap of 1.7 eV is HSE06's by our DFT code.", "A hybrid can put a charge's structures and spins in another order than r²SCAN+rVV10 does, and tends to favour bonds between anions. So any other one that r²SCAN+rVV10 had relaxed was to be repeated too, if by r²SCAN+rVV10's differences of energy it would come within 0.2 eV of being stable in HSE06, within 0.5 eV at a charge that HSE06 hadn't yet run, or within 0.8 eV where it has more such bonds than r²SCAN+rVV10's choice. That added one run, at a charge of +1. For the charge of +1, a state with one more such bond lies 0.15 eV below the first one that HSE06 ran, and takes its place. r²SCAN+rVV10 had put it about as low as its own choice. Two further states at a charge of +4 and +3 were left out, since r²SCAN+rVV10 holds their carriers only loosely. One of them may be stable all the same.", "As the Fermi level rises through the gap, the defect's charge goes from +2 to 0, then −2. (0/−2) lies 1.20 eV above the valence-band top and 0.47 eV below the conduction-band bottom. It takes more than one electron at once (negative U), and there the charge −1 lies 0.51 eV higher.", "At a charge of −2, its 6 nearest S (at first 2.57 Å away) move by up to 0.3 Å outwards and 0.7 Å inwards, and two S have formed a bond of 2.10 Å. At a charge of 0, one S atom nearby moves 2.0 Å towards the site, and then has 2 S at 2.11 Å. At a charge of +2, one S atom nearby moves 1.4 Å towards the site, and then has 2 S at 2.07 to 2.15 Å, while 3 other S atoms move 0.8 to 1.1 Å, and 5 atoms have between them formed 3 S–S bonds of 2.07 to 2.15 Å.", "At a charge of −2 or above, the vacancy's holes can bond the anions around it in many ways. So further starting structures brought those anions together, or moved one towards the empty site. The most promising new structures, if any, were also relaxed in r²SCAN+rVV10, and count where it finds them clearly lower. A still lower one isn't ruled out. That near the valence-band top, and at so high a charge, (+2/0) may not lie in the gap at all, given the error of the correction for the cell's size. Not every starting structure settled in the search for a distortion that traps a hole at a charge of −4, so a lower state at a charge of −3 may have been missed.", "At one or more charges, the potentials at the distant atoms, on which the correction for the supercell's size is aligned, disagree among themselves. So that correction is unusually uncertain there, and the values that it's likeliest to spoil aren't given.", "The remaining notes are on the crystal's structure and ground state.", "The crystal's relaxation began in space group P-3m1 with 9 atoms in the primitive cell, and ended within 0.03 Å of a smaller cell in that group."], "on_the_method": {"known_error": "This sort of defect wasn't checked systematically, but donors' levels deeper than 0.1 eV were 0.3 eV from measured ones on average, and anion vacancies' 0.5 eV."}}, "run_times": {"this_property": ["Our DFT code, r²SCAN single point, 2 runs (3 atoms): 3 s (144 k-points) and 4 s (700 k-points) on 4 vCPUs (AMD EPYC).", "Our DFT code, r²SCAN single point with band energies, 2 runs (3 atoms, 144 k-points): 4 s (bands at 41 k-points) and 6 s (bands at 127 k-points) on 4 vCPUs (AMD EPYC).", "Our DFT code, HSE06 single point with band energies (3 atoms, 288 k-points, bands at 3 k-points): 15 s on 16 vCPUs (Intel Xeon).", "Our DFT code, r²SCAN single point with band energies (3 atoms, 288 k-points, bands at 4 k-points): 4 s on 4 vCPUs (Intel Xeon).", "Our DFT code, r²SCAN DFPT Γ-point phonons, permittivity and Born charges with their ground state (3 atoms, 288 k-points, further k-points of its own for the field's response): 17 s on 4 vCPUs (Intel Xeon).", "pydefect, finite-size charge corrections, 54 runs: 2 to 4 s each on 4 vCPUs, summing to 2.1 min.", "Its runs, timed or not, include those on the perfect crystal, and the semilocal search for the defect's structures."]}}